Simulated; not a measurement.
{"formula": "BaAu4SnSb2", "space_group": "P4/mmm", "property": "orbital make-up of the electronic states", "method": {"name": "r²SCAN+rVV10, with Löwdin's projections of the states", "program": "our DFT code", "known_error": "In our tests on 61 crystals, our DFT code and VASP agreed within 0.05 eV on a centre and 1 point on a share nine times in ten, but another choice of orbitals often changes a share by 10 to 60% of itself, and typically moves a centre by 0.1 eV, or by 0.3 for an early metal's d and 0.7 for a metal's p."}, "notes": ["Our DFT code projects the states on free atoms' orbitals, made orthogonal by Löwdin's method, and our own script averages over energy, so counts and shares are approximate.", "A shell's centre is the mean energy of the middle 80% of its filled states, over all its element's atoms, and its marks are the means around their 10% and 90% points. Its count includes its share of the bonds, so a formally empty shell has one too.", "Energies are from the Fermi level, and states are counted down to −12 eV, or −17 for Ba 5p, Sn 5s, Sn 5p, Sb 5s and Sb 5p. A shell may have gaps between its marks, so its centre is a mean and needn't be a level. Weight in a distant band can pull a mark far out, and the centre too.", "Densities of states are of both spins, and are converged to about 5%, except beside narrow peaks and in dips. Those at the Fermi level are averaged over about 0.1 eV, so beside a steep edge they take in its tail.", "The rest of the states lies in shells that aren't named, such as most elements' outer s, or in no orbital, as between the atoms. Most metals' empty p shells aren't projected on, so their neighbours' counts and shares take in part of that weight.", "The empty d shell of Ba is projected on for the shares, and not for the counts.", "The d shell of Ba is wide enough to take in part of the neighbours' states, so its weight at the Fermi level can be too high.", "These states are calculated without spin–orbit coupling, which would split Au 5d, Ba 5p, Sb 5p and Sn 5p."], "structure": {"cell": {"a": 4.917, "c": 8.265}, "sites": [["Ba", "1a", 0, 0, 0], ["Au", "4i", 0, 0.5, 0.3264], ["Sn", "1b", 0, 0, 0.5], ["Sb", "2h", 0.5, 0.5, 0.1763]], "relaxed_in": "r²SCAN+rVV10", "starting_structure": "a calculated one from the Alexandria database"}, "values": {"filled_shells": {"Ba 5p": {"electrons_per_atom": 6.0, "centre_eV": -13.99, "lower_mark_eV": -14.1, "upper_mark_eV": -13.6}, "Au 5d": {"electrons_per_atom": 9.7, "centre_eV": -4.73, "lower_mark_eV": -5.9, "upper_mark_eV": -3.2}, "Sn 5s": {"electrons_per_atom": 1.7, "centre_eV": -7.44, "lower_mark_eV": -9.4, "upper_mark_eV": -1.7}, "Sn 5p": {"electrons_per_atom": 3.0, "centre_eV": -3.61, "lower_mark_eV": -6.5, "upper_mark_eV": -0.5}, "Sb 5s": {"electrons_per_atom": 1.8, "centre_eV": -9.84, "lower_mark_eV": -11.4, "upper_mark_eV": -3.0}, "Sb 5p": {"electrons_per_atom": 3.8, "centre_eV": -3.65, "lower_mark_eV": -6.6, "upper_mark_eV": -0.8}}, "states_at_the_fermi_level_per_eV_per_atom": 0.32, "mean_states_per_eV_per_atom_in_ranges_from_the_fermi_level": {"−1.5 to 0 eV": 0.4, "−0.3 to 0 eV": 0.34, "0 to 0.3 eV": 0.3, "0 to 1.5 eV": 0.36}, "shares_at_the_fermi_level_percent": {"Sb 5p": 23, "Sn 5p": 21, "Au 5d": 15, "Ba 5d": 13, "Sb 5s": 3, "Sn 5s": 3, "the rest": 21}, "states_at_the_fermi_level_per_eV_per_atom_of_its_element": {"Ba 5d": 0.34, "Au 5d": 0.094, "Sn 5s": 0.076, "Sn 5p": 0.54, "Sb 5s": 0.041, "Sb 5p": 0.29}}, "ground_state": {"method": "r²SCAN+rVV10", "program": "our DFT code", "energy_above_hull_meV_per_atom": 69, "magnetic_order": "none"}, "notes_on_the_results": {"notes": ["Within 1.5 eV of the Fermi level the density of states, per eV and atom and averaged over about 0.1 eV, is highest (0.62) at +1.25 eV. Within 1.5 eV of the Fermi level it is lowest (0.24) at +0.90 eV."]}, "run_times": {"this_property": ["Our DFT code, r²SCAN+rVV10 single point with density of states, 2 runs (8 atoms, 245 k-points, 1,568-point k-mesh for the density of states): 18 to 20 s each on 16 vCPUs (AMD EPYC).", "Of these, the runs added for the analysis of the shells (methods run: r²SCAN+rVV10) used 4.8 vCPU-minutes.", "Of these, the runs added for the analysis of the Fermi level (methods run: r²SCAN+rVV10) used 5.3 vCPU-minutes.", "A calculation may also rest on runs that weren't added for it."]}}